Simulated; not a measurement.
{"fragment": "SiH4", "formula": "SiH4", "covered_by": "Si*, 8 in the cell, or 7.8 a nm²", "face": "Ir(111)", "about": "Part of a network of reactions for the thermal atomic layer deposition of Ir on itself. The slab was cut from the crystal at rev-vdW-DF2's lattice (a = 3.859 Å), and is 11.1 Å thick, with its lowest 67% of atoms held. In rev-vdW-DF2's tests of this slab with Cl, CO and an adatom, a finer k-mesh than the energies' moved an energy of adsorption by up to 0.02 eV (1.0%), a wider cell (where the site was the same) by 0.05 eV (2.3%), and more held layers by 0.06 eV (2.9%), where the percentages are of those energies' mean size.", "method": "Plane-wave PAW DFT in our DFT code. rev-vdW-DF2 made the structures and vibrations, from starts that learned potentials proposed, and r²SCAN+rVV10, optB88-vdW and RPBE are single points on those structures. optB88-vdW is close kin to rev-vdW-DF2, so their agreement shows little. RPBE has no dispersion, so it binds large fragments too weakly, to the slab and to each other. A star marks what is adsorbed. Energies are electronic, with no zero-point energy unless they say so. PET-MAD ran with D3 dispersion. The slab is Ir96, with its lowest 64 atoms held, in a cell of 1.03 nm² by 30 Å, with a dipole correction. Its k-mesh is 2×2 shifted for structures and 3×3 shifted for energies, which are extrapolated from a Gaussian smearing of 0.2 eV. Each energy had a search for lower electronic states. rev-vdW-DF2's also tested for a magnet, and the other methods have spin only where it found one. In a bond or a structure the slab's atoms are marked (s) and the layer's (l), and z is from the slab's highest atom under the layer alone. Atoms count as bonded within 1.22 times the sum of their covalent radii plus 0.1 Å, and hollows of different stacking aren't told apart. Wavenumbers are with the slab held still, so by the reduced mass the stretch of a bond to one of its atoms is too low, by up to about half where that atom is much the lighter. The layer is held still too, so the stretch of a heavy atom's bond to one of its light atoms can be several times too low. The layer serves as the surface. Its atoms stay near their places in the lowest arrangement found in which all touch the slab, and none of the slab's moves by over about 1.8 Å. Each energy is taken against that layer alone. Whatever the equation names is added to the whole layer. Whether such a layer would form, or last at a process's temperature, isn't tested here.", "the_layer_alone_in_rev-vdW-DF2": {"copies_by_their_bonds": {"Si to 3 Ir": 8}, "contacts_of_bonding_length_between_copies": {"Si–Si": 8}}, "known_errors": ["Against 9 binding energies of H, O and small molecules on Ru, Rh and Ir, derived from measurements, the mean absolute error was 0.33 eV (29% of the mean size) in rev-vdW-DF2, 0.49 (43%) in r²SCAN+rVV10, 0.33 (29%) in optB88-vdW and 0.29 (25%) in RPBE. In rev-vdW-DF2, all of them were too strong. RPBE's error is mostly that of NH₃ and two alkanes, which it binds too weakly or not at all. In rev-vdW-DF2, 7 differences between them of over 0.2 eV (0.61 on average) were 25% off, and 100% had the right sign. So rev-vdW-DF2 missed our pass mark (0.2 eV and 25%, with differences under 50% off and 85% right in sign). Trends between faces are barely tested. No measured case had a halogen, a precursor or a large ligand, or was on Mo or a compound.", "That check is of clean faces. Among spectators only two values were checked, water's binding among O on Ru and CO's barrier to burning among O on Rh (with 0.44 of a layer, against the measured 0.5), and the mean absolute error was 0.18 eV (20% of the mean size) in rev-vdW-DF2, 0.33 (37%) in r²SCAN+rVV10, 0.18 (21%) in optB88-vdW and 0.27 (30%) in RPBE. These are too few for a pass.", "A lower arrangement may exist. A fragment that is no step's reactant has seldom had such a start.", "Of 161 random states and tops on covered faces, a search twice as long from another seed found one lower by over 0.1 eV for 29 (18%), by 1.12 eV at most, and only a higher one for 25. It found one for 1 of the 2 that had none.", "In 14 random cases with no spin in the narrower cells, VASP's r²SCAN+rVV10 gave the saddles' heights over their two ends within 0.008 eV of this program's on average (1.0% of their mean size), and 0.04 eV at worst."], "search": "The learned potential PET-MAD relaxed 32 starts, and then 16 changes to the lowest. The starts brought the free molecule down onto the layer, so a lower form may lie behind a barrier. Another learned potential relaxed the lowest again, with more starts. DFT relaxed 5 of the proposed structures.", "reaction": "SiH4(g) → SiH4*", "its_energy_eV": {"covered": {"rev-vdW-DF2": -0.22, "r²SCAN+rVV10": -0.24, "optB88-vdW": -0.27, "RPBE": 0.14, "range": "0.41 eV, 189% of their mean size (0.05 eV without RPBE)", "signs": "differ, but only by RPBE's"}}, "in_rev-vdW-DF2": {"bonded": "no bond to the slab", "bonds_to_the_slab_Å": "none, and the nearest contact is 3.30 Å", "own_bonds_Å": {"Si1–H2": 1.49, "Si1–H3": 1.49, "Si1–H4": 1.49, "Si1–H5": 1.49}, "bader_charge_e": -0.03, "bader_charges_e": {"Si1": 2.61, "H2": -0.67, "H3": -0.65, "H4": -0.67, "H5": -0.65}, "work_function_eV": {"the_layer_alone": 5.23, "with_it": 5.19}, "wavenumbers_cm-1": "24 36 54 131 139 149 855 866 874 931 936 2149 2154 2166 2171", "structure_Å": "Si1 0.00 0.00 4.76; H2 -0.66 1.05 3.92; H3 1.12 0.61 5.53; H4 0.53 -1.08 3.88; H5 -1.00 -0.58 5.70"}, "notes": ["On the clean face it relaxed to SiH* + 3 H*."], "run_times": ["a search for a fragment's layers with the learned potential PET-MAD (114 atoms): 1,962 s on 16 vCPUs (AMD EPYC).", "anneals by molecular dynamics, and relaxations with a learned potential, and not DFT (104 atoms): 110 s on one shared H100.", "relaxations with a learned potential, and not DFT, 2 runs (104 to 109 atoms): 1 to 8 s each on one shared H100.", "rev-vdW-DF2 relaxation of a slab in our DFT code, 9 runs (104 to 109 atoms): 64 to 307 s each on 16 vCPUs (AMD EPYC).", "rev-vdW-DF2 single point on a slab in our DFT code, with a search for lower electronic states, 4 runs (104 to 109 atoms): 35 to 767 s each on 16 vCPUs (AMD EPYC).", "a search for a fragment's poses with the learned potential PET-MAD (109 atoms): 250 s on 16 vCPUs (AMD EPYC).", "r²SCAN+rVV10 single point on a slab in our DFT code, with a search for lower electronic states, 2 runs (104 to 109 atoms): 284 to 375 s each on 16 vCPUs (AMD EPYC).", "optB88-vdW single point on a slab in our DFT code, with a search for lower electronic states, 2 runs (104 to 109 atoms): 68 to 159 s each on 16 vCPUs (AMD EPYC).", "RPBE single point on a slab in our DFT code, with a search for lower electronic states, 2 runs (104 to 109 atoms): 51 to 91 s each on 16 vCPUs (AMD EPYC).", "rev-vdW-DF2 force constants of an adsorbate by finite differences in our DFT code (109 atoms): 1,143 s on 16 vCPUs (AMD EPYC)."]}